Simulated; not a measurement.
{"formula": "La9InSn2", "space_group": "P4/mmm", "property": "magnetic ground state among collinear orders", "method": {"name": "r²SCAN", "program": "dft", "known_error": "On metals with no moment on V to Ni or in an f shell in our tests, it told rightly whether a magnet has a net moment or is an antiferromagnet in 4 of 7, gave moments to 7 of 18 that have no magnetic order, and made weak magnets' moments several times too large. Its competing phases and elements may have used any of our builds. Put on one zero, their energies agreed within 0.13 meV per atom in nine of ten, but about one magnetic run in fifty ended in another state."}, "notes": ["The moments are spins alone, and a site's is that within a sphere whose radius is about 0.4 of its atom's shortest bond.", "A label such as La1 counts that element's sites, in the structure's order.", "The polarisation is averaged over about 0.1 eV.", "The values leave out spin–orbit coupling."], "caution": "Some of these results are doubtful; see the notes after them.", "values": {"magnetic_order": "ferromagnetic", "kind_of_order_is_decided_in_this_method": false, "net_moment_μB_per_formula_unit": 2.17, "magnetisation_T": 0.065, "site_moments_μB": {"La1": 0.22, "La2": 0.12, "La3": 0.12, "La4": 0.18, "In": -0.04}, "spin_polarisation_at_fermi_level_percent": 4, "list_of_orders": [{"order": "parallel spins", "energy_meV_per_magnetic_atom": 0}, {"order": "no moments", "energy_meV_per_magnetic_atom": 3.2}]}, "structure": {"cell": {"a": 5.066, "c": 15.148}, "sites": [["La", "1a", 0, 0, 0], ["La", "2e", 0, 0.5, 0.5], ["La", "2g", 0, 0, 0.3341], ["La", "4i", 0, 0.5, 0.1686], ["In", "1c", 0.5, 0.5, 0], ["Sn", "2h", 0.5, 0.5, 0.3335]], "relaxed_in": "r²SCAN", "starting_structure": "a calculated one from the Alexandria database"}, "ground_state": {"method": "r²SCAN", "program": "dft", "energy_above_hull_meV_per_atom": 0}, "notes_on_the_results": {"notes": ["By their coarse meshes of k-points, the list's energies can be several meV off.", "The magnetic order is undecided, since the lowest states are too close to rank with confidence. One of them has no moments, and the values are for another. DFT often gives a metal weak moments that the real one lacks, so this one's may not be real.", "This is the lowest state found from 69 collinear starts. The list's distances and energies, per La, are from rougher runs with fewer k-points, on the structure relaxed from parallel spins. With the full k-points, and relaxed only where that promised a gain, the best other state lies 1.8 meV per La higher.", "Its states at the Fermi level have no value with spin–orbit coupling, since the ground state and the further runs with it and without it don't all have the same net moment, which may or may not be the coupling's doing."]}}